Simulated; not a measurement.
{"series": "Core levels after adsorption of C4F6 on bare silicides and aluminides", "what_changes": "the compound", "about": "These values are gathered from the members' own records, and the series may have further members that aren't given here. A pair of members is compared in the methods that have both. The methods disagree on it if two put it in opposite orders, each by more than any stated margin, and it's otherwise too close to tell if one is within that margin. Signs are counted likewise. A percentage is null where the mean size is within the margin. Agreement between methods doesn't show that they're right.", "quantities": [{"quantity": "F 1s binding energy from the Fermi level, in eV", "methods_and_checks": ["Plane-wave PAW DFT in VASP 6.6.1, as the difference of total energies with and without a core hole, corrected on a surface for the hole's periodic images. Each functional takes the same structure, which r²SCAN+rVV10 in our DFT code relaxed, mostly from a learned potential's proposal. Each element's binding energies are tied to one measured line, so the functionals' agreement on their size shows little, and it's their changes between members that test them. The runs have a frozen core, and on our test molecules r²SCAN's 2p shifts of Al, Si, P and S were on average 6 to 7% larger than all-electron PySCF's, by up to 0.6 eV, and some metals' were off by as large a share or more. A small shift whose initial- and final-state parts nearly cancel can be off by a larger one. A member with unlike atoms of an element gives the sort that its note names. Unless the quantity names an element, that atom can be of another element from one member to the next, as the one that binds comes first. Outside metals each face has its own zero, its vacuum level, so a change of binding energy between faces includes that of their potentials, and spectra wouldn't show it as it stands. Members can differ in their site and coverage, and their own records have the known errors."], "members": [{"member": "bare C54-TiSi₂(001)", "note": "1s of F in C4F6, bonded to C, and to Ti of the surface; the mean of 2 at 685.64 and 1 at 689.19 in r²SCAN; its sort is unchecked against measurements", "r²SCAN": 686.83, "RPBE": 686.63, "PBEsol": 686.73}, {"member": "bare CoSi₂(111), ending in a Si–Co–Si trilayer", "note": "1s of F in C4F6, bonded to C; the mean of 4 at 685.86 and 2 at 686.42 in r²SCAN; its sort is unchecked against measurements", "r²SCAN": 686.05, "RPBE": 686.05, "PBEsol": 686.12}, {"member": "bare NiSi(010), in the setting Pnma, whose b is the shortest axis", "note": "1s of F in C4F6, bonded to C; its sort is unchecked against measurements", "r²SCAN": 686.17, "RPBE": 686.1, "PBEsol": 686.17}, {"member": "bare RuAl(110)", "note": "1s of F in C4F6, bonded to C; its sort is unchecked against measurements", "r²SCAN": 685.94, "RPBE": 685.92, "PBEsol": 685.97}], "agreement": {"margin": 0.1, "all methods": {"on_each_member's_sign": {"agree": 4, "disagree": 0}, "on_each_pair's_order": {"agree": 5, "disagree": 0, "too_close_to_tell": 1}}, "RPBE against r²SCAN": {"on_each_member's_sign": {"agree": 4, "disagree": 0}, "on_each_pair's_order": {"agree": 5, "disagree": 0, "too_close_to_tell": 1}, "mean_difference": -0.0725, "mean_absolute_difference_as_percent_of_the_mean_size": 0.0, "mean_absolute_difference_in_changes_between_members_as_percent_of_their_mean_size": 23.3}, "PBEsol against r²SCAN": {"on_each_member's_sign": {"agree": 4, "disagree": 0}, "on_each_pair's_order": {"agree": 5, "disagree": 0, "too_close_to_tell": 1}, "mean_difference": 0.0, "mean_absolute_difference_as_percent_of_the_mean_size": 0.0, "mean_absolute_difference_in_changes_between_members_as_percent_of_their_mean_size": 19.4}}}, {"quantity": "shift from free C4F6's F bonded to C, in eV", "methods_and_checks": ["Plane-wave PAW DFT in VASP 6.6.1, as the difference of total energies with and without a core hole, corrected on a surface for the hole's periodic images. Each functional takes the same structure, which r²SCAN+rVV10 in our DFT code relaxed, mostly from a learned potential's proposal. Each element's binding energies are tied to one measured line, so the functionals' agreement on their size shows little, and it's their changes between members that test them. The runs have a frozen core, and on our test molecules r²SCAN's 2p shifts of Al, Si, P and S were on average 6 to 7% larger than all-electron PySCF's, by up to 0.6 eV, and some metals' were off by as large a share or more. A small shift whose initial- and final-state parts nearly cancel can be off by a larger one. A member with unlike atoms of an element gives the sort that its note names. Unless the quantity names an element, that atom can be of another element from one member to the next, as the one that binds comes first. Outside metals each face has its own zero, its vacuum level, so a change of binding energy between faces includes that of their potentials, and spectra wouldn't show it as it stands. Members can differ in their site and coverage, and their own records have the known errors."], "members": [{"member": "bare C54-TiSi₂(001)", "note": "1s of F in C4F6, bonded to C, and to Ti of the surface; the mean of 2 at -4.85 and 1 at -1.84 in r²SCAN; counted from free C4F6's F bonded to C (the mean of 2 such atoms, at 694.25 eV in r²SCAN, which lie from 693.71 to 694.79) and free C4F6's F bonded to C (the one at 694.79 eV in r²SCAN, 1.31 Å from its heavy neighbour); its sort is unchecked against measurements", "r²SCAN": -3.85, "RPBE": -3.94, "PBEsol": -3.84}, {"member": "bare CoSi₂(111), ending in a Si–Co–Si trilayer", "note": "1s of F in C4F6, bonded to C; the mean of 4 at -3.62 and 2 at -2.00 in r²SCAN; counted from free C4F6's F bonded to C (the mean of 4 such atoms, at 694.78 eV in r²SCAN) and free C4F6's F bonded to C (the mean of 2 such atoms, at 693.71 eV in r²SCAN); its sort is unchecked against measurements", "r²SCAN": -3.08, "RPBE": -3.11, "PBEsol": -3.08}, {"member": "bare NiSi(010), in the setting Pnma, whose b is the shortest axis", "note": "1s of F in C4F6, bonded to C; counted from free C4F6's F bonded to C (the mean of 6 such atoms, at 694.42 eV in r²SCAN, which lie from 693.71 to 694.79); its sort is unchecked against measurements", "r²SCAN": -3.53, "RPBE": -3.58, "PBEsol": -3.5}, {"member": "bare RuAl(110)", "note": "1s of F in C4F6, bonded to C; counted from free C4F6's F bonded to C (the mean of 6 such atoms, at 694.42 eV in r²SCAN, which lie from 693.71 to 694.79); its sort is unchecked against measurements", "r²SCAN": -3.73, "RPBE": -3.72, "PBEsol": -3.64}], "agreement": {"margin": 0.1, "all methods": {"on_each_member's_sign": {"agree": 4, "disagree": 0}, "on_each_pair's_order": {"agree": 6, "disagree": 0}}, "RPBE against r²SCAN": {"on_each_member's_sign": {"agree": 4, "disagree": 0}, "on_each_pair's_order": {"agree": 6, "disagree": 0}, "mean_difference": -0.04, "mean_absolute_difference_as_percent_of_the_mean_size": 1.3, "mean_absolute_difference_in_changes_between_members_as_percent_of_their_mean_size": 12.7}, "PBEsol against r²SCAN": {"on_each_member's_sign": {"agree": 4, "disagree": 0}, "on_each_pair's_order": {"agree": 6, "disagree": 0}, "mean_difference": 0.0325, "mean_absolute_difference_as_percent_of_the_mean_size": 0.9, "mean_absolute_difference_in_changes_between_members_as_percent_of_their_mean_size": 11.6}}}, {"quantity": "C 1s binding energy from the Fermi level, in eV", "methods_and_checks": ["Plane-wave PAW DFT in VASP 6.6.1, as the difference of total energies with and without a core hole, corrected on a surface for the hole's periodic images. Each functional takes the same structure, which r²SCAN+rVV10 in our DFT code relaxed, mostly from a learned potential's proposal. Each element's binding energies are tied to one measured line, so the functionals' agreement on their size shows little, and it's their changes between members that test them. The runs have a frozen core, and on our test molecules r²SCAN's 2p shifts of Al, Si, P and S were on average 6 to 7% larger than all-electron PySCF's, by up to 0.6 eV, and some metals' were off by as large a share or more. A small shift whose initial- and final-state parts nearly cancel can be off by a larger one. A member with unlike atoms of an element gives the sort that its note names. Unless the quantity names an element, that atom can be of another element from one member to the next, as the one that binds comes first. Outside metals each face has its own zero, its vacuum level, so a change of binding energy between faces includes that of their potentials, and spectra wouldn't show it as it stands. Members can differ in their site and coverage, and their own records have the known errors."], "members": [{"member": "bare C54-TiSi₂(001)", "note": "1s of C in C4F6, bonded to 2 F and C, and to Si of the surface; its sort is unchecked against measurements", "r²SCAN": 288.33, "RPBE": 288.11, "PBEsol": 288.23}, {"member": "bare CoSi₂(111), ending in a Si–Co–Si trilayer", "note": "1s of C in C4F6, bonded to 2 F and C, and to Si of the surface; its sort is unchecked against measurements", "r²SCAN": 287.99, "RPBE": 287.88, "PBEsol": 288.01}, {"member": "bare NiSi(010), in the setting Pnma, whose b is the shortest axis", "note": "1s of C in C4F6, bonded to 2 F and C, and to Si of the surface; its sort is unchecked against measurements", "r²SCAN": 288.33, "RPBE": 288.16, "PBEsol": 288.27}, {"member": "bare RuAl(110)", "note": "1s of C in C4F6, bonded to 2 F and C, and to Ru of the surface; its sort is unchecked against measurements", "r²SCAN": 287.68, "RPBE": 287.58, "PBEsol": 287.72}], "agreement": {"margin": 0.1, "all methods": {"on_each_member's_sign": {"agree": 4, "disagree": 0}, "on_each_pair's_order": {"agree": 5, "disagree": 0, "too_close_to_tell": 1}}, "RPBE against r²SCAN": {"on_each_member's_sign": {"agree": 4, "disagree": 0}, "on_each_pair's_order": {"agree": 5, "disagree": 0, "too_close_to_tell": 1}, "mean_difference": -0.15, "mean_absolute_difference_as_percent_of_the_mean_size": 0.1, "mean_absolute_difference_in_changes_between_members_as_percent_of_their_mean_size": 18.3}, "PBEsol against r²SCAN": {"on_each_member's_sign": {"agree": 4, "disagree": 0}, "on_each_pair's_order": {"agree": 5, "disagree": 0, "too_close_to_tell": 1}, "mean_difference": -0.025, "mean_absolute_difference_as_percent_of_the_mean_size": 0.0, "mean_absolute_difference_in_changes_between_members_as_percent_of_their_mean_size": 21.8}}}, {"quantity": "shift from free C4F6's C bonded to 2 F and C, in eV", "methods_and_checks": ["Plane-wave PAW DFT in VASP 6.6.1, as the difference of total energies with and without a core hole, corrected on a surface for the hole's periodic images. Each functional takes the same structure, which r²SCAN+rVV10 in our DFT code relaxed, mostly from a learned potential's proposal. Each element's binding energies are tied to one measured line, so the functionals' agreement on their size shows little, and it's their changes between members that test them. The runs have a frozen core, and on our test molecules r²SCAN's 2p shifts of Al, Si, P and S were on average 6 to 7% larger than all-electron PySCF's, by up to 0.6 eV, and some metals' were off by as large a share or more. A small shift whose initial- and final-state parts nearly cancel can be off by a larger one. A member with unlike atoms of an element gives the sort that its note names. Unless the quantity names an element, that atom can be of another element from one member to the next, as the one that binds comes first. Outside metals each face has its own zero, its vacuum level, so a change of binding energy between faces includes that of their potentials, and spectra wouldn't show it as it stands. Members can differ in their site and coverage, and their own records have the known errors."], "members": [{"member": "bare C54-TiSi₂(001)", "note": "1s of C in C4F6, bonded to 2 F and C, and to Si of the surface; counted from free C4F6's C bonded to 2 F and C; its sort is unchecked against measurements", "r²SCAN": -4.01, "RPBE": -3.95, "PBEsol": -3.89}, {"member": "bare CoSi₂(111), ending in a Si–Co–Si trilayer", "note": "1s of C in C4F6, bonded to 2 F and C, and to Si of the surface; counted from free C4F6's C bonded to 2 F and C; its sort is unchecked against measurements", "r²SCAN": -2.81, "RPBE": -2.77, "PBEsol": -2.76}, {"member": "bare NiSi(010), in the setting Pnma, whose b is the shortest axis", "note": "1s of C in C4F6, bonded to 2 F and C, and to Si of the surface; counted from free C4F6's C bonded to 2 F and C; its sort is unchecked against measurements", "r²SCAN": -3.04, "RPBE": -3.01, "PBEsol": -2.96}, {"member": "bare RuAl(110)", "note": "1s of C in C4F6, bonded to 2 F and C, and to Ru of the surface; counted from free C4F6's C bonded to 2 F and C; its sort is unchecked against measurements", "r²SCAN": -3.67, "RPBE": -3.55, "PBEsol": -3.45}], "agreement": {"margin": 0.1, "all methods": {"on_each_member's_sign": {"agree": 4, "disagree": 0}, "on_each_pair's_order": {"agree": 6, "disagree": 0}}, "RPBE against r²SCAN": {"on_each_member's_sign": {"agree": 4, "disagree": 0}, "on_each_pair's_order": {"agree": 6, "disagree": 0}, "mean_difference": 0.0625, "mean_absolute_difference_as_percent_of_the_mean_size": 1.8, "mean_absolute_difference_in_changes_between_members_as_percent_of_their_mean_size": 6.9}, "PBEsol against r²SCAN": {"on_each_member's_sign": {"agree": 4, "disagree": 0}, "on_each_pair's_order": {"agree": 6, "disagree": 0}, "mean_difference": 0.117, "mean_absolute_difference_as_percent_of_the_mean_size": 3.5, "mean_absolute_difference_in_changes_between_members_as_percent_of_their_mean_size": 13.0}}}, {"quantity": "shift from free C4F6's C bonded to 2 C and F, in eV", "methods_and_checks": ["Plane-wave PAW DFT in VASP 6.6.1, as the difference of total energies with and without a core hole, corrected on a surface for the hole's periodic images. Each functional takes the same structure, which r²SCAN+rVV10 in our DFT code relaxed, mostly from a learned potential's proposal. Each element's binding energies are tied to one measured line, so the functionals' agreement on their size shows little, and it's their changes between members that test them. The runs have a frozen core, and on our test molecules r²SCAN's 2p shifts of Al, Si, P and S were on average 6 to 7% larger than all-electron PySCF's, by up to 0.6 eV, and some metals' were off by as large a share or more. A small shift whose initial- and final-state parts nearly cancel can be off by a larger one. A member with unlike atoms of an element gives the sort that its note names. Unless the quantity names an element, that atom can be of another element from one member to the next, as the one that binds comes first. Outside metals each face has its own zero, its vacuum level, so a change of binding energy between faces includes that of their potentials, and spectra wouldn't show it as it stands. Members can differ in their site and coverage, and their own records have the known errors."], "members": [{"member": "bare C54-TiSi₂(001)", "note": "1s of C in C4F6, bonded to 2 C and F, and to Si of the surface; counted from free C4F6's C bonded to 2 C and F; its sort is unchecked against measurements", "r²SCAN": -4.31, "RPBE": -4.24, "PBEsol": -4.17}, {"member": "bare CoSi₂(111), ending in a Si–Co–Si trilayer", "note": "1s of C in C4F6, bonded to F and 2 C; counted from free C4F6's C bonded to 2 C and F; its sort is unchecked against measurements", "r²SCAN": -2.71, "RPBE": -2.72, "PBEsol": -2.68}, {"member": "bare NiSi(010), in the setting Pnma, whose b is the shortest axis", "note": "1s of C in C4F6, bonded to 2 C and F; counted from free C4F6's C bonded to 2 C and F; its sort is unchecked against measurements", "r²SCAN": -2.94, "RPBE": -2.96, "PBEsol": -2.88}, {"member": "bare RuAl(110)", "note": "1s of C in C4F6, bonded to F and 2 C, and to Ru of the surface; counted from free C4F6's C bonded to 2 C and F; its sort is unchecked against measurements", "r²SCAN": -3.42, "RPBE": -3.29, "PBEsol": -3.18}], "agreement": {"margin": 0.1, "all methods": {"on_each_member's_sign": {"agree": 4, "disagree": 0}, "on_each_pair's_order": {"agree": 6, "disagree": 0}}, "RPBE against r²SCAN": {"on_each_member's_sign": {"agree": 4, "disagree": 0}, "on_each_pair's_order": {"agree": 6, "disagree": 0}, "mean_difference": 0.0425, "mean_absolute_difference_as_percent_of_the_mean_size": 1.7, "mean_absolute_difference_in_changes_between_members_as_percent_of_their_mean_size": 10.0}, "PBEsol against r²SCAN": {"on_each_member's_sign": {"agree": 4, "disagree": 0}, "on_each_pair's_order": {"agree": 6, "disagree": 0}, "mean_difference": 0.117, "mean_absolute_difference_as_percent_of_the_mean_size": 3.5, "mean_absolute_difference_in_changes_between_members_as_percent_of_their_mean_size": 13.4}}}, {"quantity": "shift from the substrate's own line, of a surface atom that the species has changed, in eV", "methods_and_checks": ["Plane-wave PAW DFT in VASP 6.6.1, as the difference of total energies with and without a core hole, corrected on a surface for the hole's periodic images. Each functional takes the same structure, which r²SCAN+rVV10 in our DFT code relaxed, mostly from a learned potential's proposal. Each element's binding energies are tied to one measured line, so the functionals' agreement on their size shows little, and it's their changes between members that test them. The runs have a frozen core, and on our test molecules r²SCAN's 2p shifts of Al, Si, P and S were on average 6 to 7% larger than all-electron PySCF's, by up to 0.6 eV, and some metals' were off by as large a share or more. A small shift whose initial- and final-state parts nearly cancel can be off by a larger one. A member with unlike atoms of an element gives the sort that its note names. Unless the quantity names an element, that atom can be of another element from one member to the next, as the one that binds comes first. Outside metals each face has its own zero, its vacuum level, so a change of binding energy between faces includes that of their potentials, and spectra wouldn't show it as it stands. Members can differ in their site and coverage, and their own records have the known errors."], "members": [{"member": "bare C54-TiSi₂(001)", "note": "2p3/2 of surface Ti bonded to 8 Si, and to F of the species; its sort is unchecked against measurements", "r²SCAN": 0.55, "RPBE": 0.51, "PBEsol": 0.51}, {"member": "bare CoSi₂(111), ending in a Si–Co–Si trilayer", "note": "2p3/2 of surface Si bonded to 3 Co and 3 Si, and to C of the species; its sort is unchecked against measurements", "r²SCAN": -0.38, "RPBE": -0.38, "PBEsol": -0.37}, {"member": "bare NiSi(010), in the setting Pnma, whose b is the shortest axis", "note": "2p3/2 of surface Si bonded to 4 Ni and Si, and to C of the species; its sort is unchecked against measurements", "r²SCAN": -0.28, "RPBE": -0.31, "PBEsol": -0.29}, {"member": "bare RuAl(110)", "note": "3d5/2 of surface Ru bonded to 6 Al and 4 Ru, and to 2 C of the species; its sort is unchecked against measurements", "r²SCAN": 0.46, "RPBE": 0.42, "PBEsol": 0.4}], "agreement": {"margin": 0.1, "all methods": {"on_each_member's_sign": {"agree": 4, "disagree": 0}, "on_each_pair's_order": {"agree": 4, "disagree": 0, "too_close_to_tell": 2}}, "RPBE against r²SCAN": {"on_each_member's_sign": {"agree": 4, "disagree": 0}, "on_each_pair's_order": {"agree": 4, "disagree": 0, "too_close_to_tell": 2}, "mean_difference": -0.0275, "mean_absolute_difference_as_percent_of_the_mean_size": 6.6, "mean_absolute_difference_in_changes_between_members_as_percent_of_their_mean_size": 3.7}, "PBEsol against r²SCAN": {"on_each_member's_sign": {"agree": 4, "disagree": 0}, "on_each_pair's_order": {"agree": 4, "disagree": 0, "too_close_to_tell": 2}, "mean_difference": -0.025, "mean_absolute_difference_as_percent_of_the_mean_size": 7.2, "mean_absolute_difference_in_changes_between_members_as_percent_of_their_mean_size": 6.8}}}]}